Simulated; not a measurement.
{"formula": "ReF6", "space_group": "Pnma", "property": "refractive index and optical absorption", "method": {"name": "r²SCAN+rVV10 by independent particles, moved to HSE06's gap, without excitons, local fields, phonons or spin–orbit coupling", "program": "dft", "known_error": "We have no test on magnets, and in our tests on 54 other crystals with direct gaps over 1.2 eV, it missed the refractive index measured below the gap by 3% on average."}, "notes": ["Spin–orbit coupling, which is left out, may change the gap and this spectrum.", "The onsets share the error of HSE06's gap. In our one test on a magnet of a 4d or 5d metal HSE06's gap was about 2 eV wider than the measured one, and in 44 magnetic insulators of 3d metals it missed by 0.7 eV on average.", "Coordinates of k are in the reciprocal axes of the conventional cell.", "The remaining notes are on the crystal's structure and ground state.", "Without a U, the gap in r²SCAN+rVV10 of a compound with moments on an open d shell can be several times too narrow.", "The magnetic orders were compared without spin–orbit coupling, which is strong on Re, and can change which is lowest.", "r²SCAN+rVV10 can choose the wrong magnetic order, or give one to a crystal that really has none."], "caution": "Some of these results are doubtful; see the notes after them.", "values": {"refractive_index_at_long_wavelengths": 1.75, "electronic_permittivity": 3.06, "refractive_index_at_589_nm": 1.3, "refractive_index_at_589_nm_by_polarisation": {"along a": 1.12, "along b": 1.35, "along c": 1.5}, "birefringence_at_long_wavelengths": 0.054, "birefringence_at_589_nm": 0.377, "abbe_number": null, "onset_of_direct_absorption_at_1_per_μm_eV": 1.83, "onset_above_band_gap_eV": 0.03, "onset_of_direct_absorption_at_10_per_μm_eV": 1.99, "direct_absorption_at_589_nm_per_μm": 12, "efficiency_of_an_ideal_solar_cell_0.5_μm_thick_by_direct_absorption_percent": 11.4}, "structure": {"cell": {"a": 9.196, "b": 8.463, "c": 4.797}, "sites": [["Re", "4c", 0.1275, 0.25, 0.0876], ["F", "4c", 0.0073, 0.25, 0.7793], ["F", "4c", 0.248, 0.25, 0.3964], ["F", "8d", 0.0139, 0.0941, 0.2389], ["F", "8d", 0.2413, 0.0938, 0.9386]], "relaxed_in": "r²SCAN+rVV10", "starting_structure": "a calculated one from the Materials Cloud three-dimensional crystals database, as copied in the data set Massive Atomic Diversity"}, "ground_state": {"method": "r²SCAN+rVV10", "program": "dft", "energy_above_hull_meV_per_atom": 0, "magnetic_order": "ferromagnetic", "kind_of_order_is_decided_in_this_method": false}, "notes_on_the_results": {"notes": ["Every transition is moved up by 1.46 eV, which makes the least direct gap 1.82 eV, as in HSE06. The band gap in HSE06 is 1.80 eV, and without phonons nothing is absorbed between the two.", "The transition across r²SCAN+rVV10's least direct gap, at a point near k = (0, 0, 0.13), is forbidden or nearly so: its Kane energy 2|p|²/m is under 0.01 eV. No transition at that point up to 3.0 eV higher has a mean Kane energy of 1 eV.", "The polarisations' onsets lie close together: their spread, from where one reaches 1 per μm to where all do, is 0.03 eV.", "Up to 9 eV, the mean ε₂, smoothed by 0.1 eV, has peaks of 1.6 at 2.0 eV and 7.6 at 6.7 eV.", "Light of 589 nm lies above the direct gap, so the index there is the real part of a complex one, which we haven't tested and which can change fast with the wavelength. The mean index doesn't rise from 656 nm to 486, where it is 2.14 and 1.67, so it has no Abbe number.", "Sunlight (AM1.5G) offers 19.8 mA/cm² above the band gap of 1.80 eV, of which a film 500 nm thick on a mirror, with no reflection at its front, absorbs 8.4. With only the radiative loss of a perfect absorber with that gap, a film's efficiency would be 11.4%. That is as uncertain as the absorption near the edge.", "The shift exceeds the gap that it corrects, so the strength of the absorption near the edge is uncertain. Where that absorption is strong, the index is uncertain too, even at long wavelengths. In a magnet one shift for all transitions is crude, and those within an ion's own shell, which colour many such crystals, are missing. If p, d or f levels of Re form a band edge, spin–orbit coupling mixes them, which can brighten a weak or forbidden transition, though not one that parity forbids.", "The remaining notes are on the crystal's structure and ground state.", "The magnetic order is undecided, since the lowest states are too close to rank with confidence.", "The gap depends on the order: in r²SCAN+rVV10 and on the same k-points, another state, with opposed spins and no net moment, has a gap that is 0.06 eV wider."]}, "run_times": {"this_property": ["HSE06 single point with band energies (28 atoms, 45 k-points, bands at 11 k-points, spin-polarised): 2.0 min on 16 vCPUs (Intel Xeon).", "r²SCAN+rVV10 single point with independent-particle optics (28 atoms, 120 k-points, 60-point k-mesh for the optics, 218 bands, k·p interpolation between the k-points, spin-polarised): 1.7 min on 16 vCPUs (Intel Xeon).", "r²SCAN+rVV10 single point with independent-particle optics (28 atoms, 120 k-points, 1 k-point for the optics, 53 empty bands, spin-polarised): 63 s on 16 vCPUs (Intel Xeon).", "Together these used 75 vCPU-minutes."]}}